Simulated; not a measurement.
{"formula": "HgCd3F8", "space_group": "Pm-3m", "property": "effective masses", "method": {"name": "r²SCAN without spin–orbit coupling or phonons, as the bare bands' conductivity masses, averaged over each edge's carriers at 300 K", "program": "The DFT code and BoltzTraP2 26.3.1", "known_error": "We have no test on bands as narrow as its holes', whose masses depend strongly on the functional, and whose real carriers often hop as small polarons, while in our tests the electrons' masses of 12 semiconductors were 8% off HSE06's."}, "notes": ["The distance to the next band is the least at one k-point, among the states within 0.1 eV of the edge.", "Spin–orbit coupling on its heavy atoms can change the masses markedly.", "The remaining notes are on the crystal's structure and ground state.", "The gap of a halide in r²SCAN is typically 25 to 35% too narrow, by our tests.", "With spin–orbit coupling a gap in r²SCAN is usually too narrow, so it needn't be nearer the real one than the gap without."], "caution": "Some of these results are doubtful; see the notes after them.", "values": {"electron_mass_mₑ": 0.41, "electron_density_of_states_mass_mₑ": 0.4, "effective_density_of_conduction_states_at_300_K_per_cm3": 6.4e+18, "conduction_bottom_at": "Γ", "distance_to_the_next_conduction_band_eV": 3.84, "hole_mass_mₑ": 3.9, "hole_density_of_states_mass_mₑ": 7.8, "effective_density_of_valence_states_at_300_K_per_cm3": 5.5e+20, "valence_top_at": "X", "distance_to_the_next_valence_band_eV": 0.05}, "structure": {"cell": {"a": 5.429}, "sites": [["Hg", "1a", 0, 0, 0], ["Cd", "3c", 0, 0.5, 0.5], ["F", "8g", 0.2539, 0.2539, 0.2539]], "relaxed_in": "r²SCAN", "starting_structure": "a calculated one from the Alexandria database"}, "ground_state": {"method": "r²SCAN", "program": "dft", "energy_above_hull_meV_per_atom": 2, "magnetic_order": "none"}, "notes_on_the_results": {"notes": ["With spin–orbit coupling the valence top is at Γ, so the holes' masses may differ from these."]}, "run_times": {"this_property": ["r²SCAN single point with band energies, 2 runs (12 atoms, 54 k-points): 13 s (bands at 28 k-points) and 25 s (bands at 94 k-points) on 4 vCPUs (Intel Xeon).", "r²SCAN single point with band energies, 3 runs (12 atoms, 54 k-points): from 7 s (bands at 143 k-points) to 16 s (bands at 320 k-points) on 16 vCPUs (Intel Xeon), summing to 36 s.", "BoltzTraP2, band interpolation and Boltzmann transport (12 atoms, 7 bands, 229 irreducible k-points): 5 s on 4 vCPUs (AMD EPYC).", "Together these used 12 vCPU-minutes."]}}